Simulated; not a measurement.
{"formula": "K2AgIrBr6", "space_group": "R-3", "property": "electric field gradients and quadrupole couplings", "method": {"name": "r²SCAN+rVV10", "program": "dft", "known_error": "These runs use's own PAW data, which differ from the ground state's."}, "notes": ["The gradients are for atoms at rest. Vzz is the tensor's principal value of largest size. A coupling is the size of eQVzz/h, for the isotope's tabulated quadrupole moment Q (Stone, IAEA, INDC(NDS)-0833, 2021).", "Spin–orbit coupling is left out, which can move the gradients at and beside Ir. In our tests it moved some heavy elements' by next to nothing, and Bi's in Bi₂Se₃ by over half.", "The remaining notes are on the crystal's structure and ground state.", "r²SCAN+rVV10 puts Cu's and Ag's filled d levels too high, so such a compound's gap is typically 1 to 2 eV too narrow, and can close.", "With spin–orbit coupling a gap in r²SCAN+rVV10 is usually too narrow, so it needn't be nearer the real one than the gap without."], "structure": {"cell": {"a": 7.544, "c": 17.014}, "sites": [["K", "6c", 0, 0, 0.2466], ["Ag", "3a", 0, 0, 0], ["Ir", "3b", 0, 0, 0.5], ["Br", "18f", 0.0286, 0.4411, 0.2502]], "relaxed_in": "r²SCAN+rVV10", "starting_structure": "a calculated one from the Alexandria database"}, "values": {"sites": {"K": {"Vzz_1e21_V_per_m2": 0.87, "asymmetry": 0.0, "isotope": "39K", "quadrupole_coupling_size_MHz": 1.26, "highest_NQR_line_MHz": 0.632}, "Ag": {"Vzz_1e21_V_per_m2": 0.88, "asymmetry": 0.0}, "Ir": {"Vzz_1e21_V_per_m2": -2.19, "asymmetry": 0.0, "Vzz_axis": "along c", "isotope": "191Ir", "quadrupole_coupling_size_MHz": 43.3, "highest_NQR_line_MHz": 21.6}, "Br": {"Vzz_1e21_V_per_m2": 42.8, "asymmetry": 0.06, "isotope": "79Br", "quadrupole_coupling_size_MHz": 319, "highest_NQR_line_MHz": 160}}}, "ground_state": {"method": "r²SCAN+rVV10", "program": "dft", "energy_above_hull_meV_per_atom": 29, "magnetic_order": "none"}, "notes_on_the_results": {"notes": ["By Löwdin's projections in the DFT code, Ir's d orbitals hold 7.81 electrons, and dxy + dx²−y² − (dxz + dyz)/2 − dz² is −0.05, with z along the axis of Vzz. These counts move charge from anions to cations, so they compare only between sites with like neighbours, and to about 0.03 electron. A positive imbalance makes Vzz more positive, but uneven p orbitals, which aren't counted, often outweigh it.", "The gradient at Ir is less sure than the known error says."]}, "run_times": {"this_property": ["r²SCAN+rVV10 single point with electric field gradients (10 atoms, 162 k-points): 30 s on 4 vCPUs (Intel Xeon).", "r²SCAN+rVV10 single point (10 atoms, 162 k-points): 31 s on 4 vCPUs (Intel Xeon).", "Together these used 4.1 vCPU-minutes."]}}